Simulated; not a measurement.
{"formula": "Sr5Fe4WO15", "space_group": "C2/m", "property": "band gap and magnetic moments under pressure", "method": {"name": "r²SCAN+U (U = 2.5 eV on Fe and 3 eV on W), from cells of slightly less and more volume with the shape and atoms relaxed, at 0 K", "program": "dft", "known_error": "In our tests of r²SCAN on nine mostly stiff crystals without moments, the gap's dE/d ln V was on average 1.0 eV from the measured one and its dE/dP 7 meV per GPa, though a soft crystal's error per GPa can be many times that, and those tests say nothing of a magnet's slopes."}, "notes": ["The slopes leave out spin–orbit coupling, which can change them.", "The remaining notes are on the crystal's structure and ground state.", "In our tests on oxides, the gap in r²SCAN with a U missed measured ones by 0.5 eV on average, and was about as often too wide as too narrow.", "r²SCAN+U can choose the wrong magnetic order, or give one to a crystal that really has none."], "caution": "Some of these results are doubtful; see the notes after them.", "structure": {"cell": {"a": 16.584, "b": 5.522, "c": 6.779, "beta": 105.76}, "sites": [["Sr", "2a", 0, 0, 0], ["Sr", "4i", 0.2043, 0, 0.8066], ["Sr", "4i", 0.394, 0, 0.6033], ["Fe", "4i", 0.2032, 0, 0.2979], ["Fe", "4i", 0.3985, 0, 0.0904], ["W", "2c", 0, 0, 0.5], ["O", "2b", 0, 0.5, 0], ["O", "4f", 0.25, 0.25, 0.5], ["O", "4i", 0.0987, 0, 0.4082], ["O", "4i", 0.3039, 0, 0.1987], ["O", "8j", 0.0469, 0.2447, 0.6962], ["O", "8j", 0.1496, 0.2463, 0.1025]], "relaxed_in": "r²SCAN+U (U = 2.5 eV on Fe and 3 eV on W)", "starting_structure": "a guess, made by putting other elements into another crystal's structure, and relaxing or resizing it with learned potentials"}, "values": {"gap_slope_with_pressure_meV_per_GPa": -0.5, "gap_slope_with_log_volume_eV": 0.08, "least_direct_gap_slope_with_log_volume_eV": null, "log_moment_slope_with_log_volume": 0.2, "hydrostatic_bulk_modulus_GPa": 162}, "ground_state": {"method": "r²SCAN+U", "program": "dft", "energy_above_hull_meV_per_atom": 5, "band_gap_eV": 0.18, "band_gap_with_spin_orbit_eV": 0.15, "magnetic_order": "ferrimagnetic", "kind_of_order_is_decided_in_this_method": false}, "notes_on_the_results": {"notes": ["With 1% less and more volume (steps of 0.01 in ln V), and the shape and atoms relaxed, in the same magnetic order, the pressure changes by +1.66 and −1.58 GPa, which is a bulk modulus of 162 GPa. Each 1% of volume changes a by 0.34%, b by 0.33% and c by 0.33%, and the angles too.", "The r²SCAN+U gap changes by −1 meV when squeezed and by +1 meV when stretched, so dE/d ln V is 0.08 eV and dE/dP is −0.5 meV per GPa.", "The least direct gap is given no slope, since the cell folds the bands of a smaller one.", "The integral of the spin density's size, which is 0.69 μB per atom, changes by −0.20% when squeezed and by +0.20% when stretched, so d ln m/d ln V is 0.20. The net moment doesn't change.", "A slope of under 1 eV in the volume is within the method's error, so even its sign is unsure.", "The remaining notes are on the crystal's structure and ground state.", "The magnetic order is undecided, since the lowest states are too close to rank with confidence.", "In its magnetic order, a distortion shifts atoms by up to 0.08 Å, which is averaged out in the structure that is given."]}, "run_times": {"this_property": ["r²SCAN+U relaxation in a fixed cell, 7 runs (25 atoms, 147 k-points, spin-polarised): from 61 s (2 steps) to 3.8 min (9 steps) on 16 vCPUs (AMD EPYC), summing to 17 min.", "r²SCAN+U single point with band energies, 3 runs (25 atoms, 147 k-points, spin-polarised): from 1.8 min to 2.2 min (both of those: bands at 143 k-points) on 16 vCPUs (AMD EPYC), summing to 5.9 min.", "Together these used 6.1 vCPU-hours."]}}